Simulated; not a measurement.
{"material": "amorphous Ge₄₃Se₃₆Te₂₁", "nominal_atomic_percent": {"Ge": 43.0, "Se": 36.0, "Te": 21.0}, "how_its_cells_were_made": "A learned potential (a NEP) cooled 6 melts of about 100 atoms (starting temperature 1200 K) at 0.7 K/ps, under 0.3 GPa, and another, PET-MAD, annealed them. VASP, in r²SCAN+rVV10 without spin, then relaxed each glass's atoms and volume at 0 K. The melts were cooled under a load, which was chosen to bring six trial glasses near their measured densities. So fast a quench leaves more disorder than a real glass has, and the composition may really crystallise or unmix.", "cell": "Number 5 of 6. One cell's values scatter about the glass's.", "atoms_in_the_cell": {"Ge": 43, "Se": 36, "Te": 21}, "structure": {"method": "A learned potential's quench, last relaxed in r²SCAN+rVV10 by our DFT code.", "cubic_cell_side_angstrom": 14.355, "positions_angstrom": {"Ge": [[10.87, 8.82, 11.3], [2.0, 1.27, 9.33], [7.63, 5.99, 0.99], [5.37, 2.14, 2.28], [9.09, 5.65, 7.19], [1.83, 8.97, 8.01], [13.68, 12.45, 7.98], [11.85, 0.84, 6.56], [14.12, 10.55, 12.0], [5.67, 1.07, 12.91], [13.77, 4.45, 14.1], [4.77, 8.53, 9.78], [0.59, 13.18, 0.02], [1.39, 10.0, 1.56], [6.66, 6.7, 11.85], [6.07, 0.25, 9.57], [6.95, 4.32, 9.02], [10.65, 5.63, 12.65], [10.28, 13.08, 3.94], [9.05, 1.94, 3.24], [5.03, 8.23, 3.47], [12.04, 4.95, 9.46], [3.24, 12.04, 8.82], [12.61, 7.95, 3.32], [9.25, 8.29, 3.85], [3.72, 11.22, 2.35], [0.34, 3.02, 7.07], [13.55, 0.97, 0.59], [4.24, 0.05, 1.65], [4.31, 2.05, 9.68], [10.32, 12.46, 8.96], [0.35, 6.64, 5.87], [8.32, 12.18, 7.5], [2.93, 5.63, 8.9], [1.88, 6.43, 2.83], [7.13, 11.03, 10.69], [8.31, 13.76, 0.54], [10.43, 9.36, 6.11], [2.23, 3.15, 0.82], [6.77, 5.2, 3.44], [7.21, 3.84, 11.49], [11.81, 11.5, 0.07], [10.75, 1.99, 13.44]], "Se": [[1.9, 4.75, 13.54], [3.53, 7.92, 1.65], [11.81, 10.71, 8.29], [12.31, 9.36, 13.38], [2.58, 9.9, 10.12], [7.98, 14.05, 3.0], [10.13, 4.15, 10.88], [5.19, 6.32, 4.85], [1.72, 10.45, 13.53], [8.93, 11.36, 5.33], [4.77, 3.73, 7.99], [5.63, 6.14, 13.99], [0.05, 2.95, 1.9], [12.51, 3.07, 6.13], [5.35, 12.68, 10.83], [2.98, 1.09, 14.19], [7.23, 6.59, 8.32], [9.23, 7.53, 12.82], [13.27, 2.21, 12.83], [12.92, 12.84, 12.72], [12.87, 5.92, 4.56], [12.51, 9.77, 4.82], [11.23, 0.7, 1.25], [11.02, 6.72, 7.98], [3.96, 6.57, 10.98], [7.27, 10.24, 8.44], [9.72, 0.7, 5.48], [8.73, 3.36, 7.66], [14.26, 7.54, 8.09], [3.72, 7.66, 7.43], [1.61, 8.15, 4.63], [4.72, 3.21, 11.72], [10.7, 7.83, 1.98], [3.66, 3.77, 2.59], [2.77, 13.4, 3.16], [1.69, 4.66, 5.99]], "Te": [[1.87, 0.94, 6.74], [10.68, 4.29, 0.5], [13.09, 13.29, 5.42], [5.69, 12.63, 0.41], [9.35, 11.22, 0.82], [13.54, 11.82, 1.98], [6.53, 14.04, 7.09], [0.17, 3.16, 9.66], [1.67, 13.41, 10.59], [7.99, 1.19, 11.07], [1.38, 11.13, 6.66], [12.91, 6.51, 11.58], [7.23, 8.56, 2.07], [4.68, 10.44, 4.71], [9.21, 5.64, 4.54], [7.1, 2.55, 0.39], [11.49, 0.45, 9.12], [6.09, 9.4, 12.42], [6.59, 2.74, 4.52], [14.28, 7.67, 1.33], [9.52, 11.84, 11.42]]}}, "density": {"method": "The volume that VASP's r²SCAN+rVV10 gave after the learned potential's quench.", "known_error": "It was about 4% under the measured density in 32 chalcogenide glasses and films.", "g_per_cm3": 4.85}, "thermal_conductivity": {"method": "Calculated by the harmonic theory of Allen and Feldman, in r²SCAN+rVV10 without spin, by our plane-wave PAW DFT code. That relaxed the cell's atoms again at its volume, to 0.003 eV/Å, and found its force constants by perturbation theory, at 300 eV and Γ. They were interpolated to 4×4×4 wavevectors, with the long-ranged forces of the Born charges. A mode's diffusivity sums its couplings to the others by the heat flux, and we gave that sum's delta function a Gaussian's standard deviation of 0.37 meV, which is four spacings of the lower half of the modes. The modes have Bose–Einstein statistics, and the structure is frozen at every temperature. Anharmonicity, the long free paths of sound waves, any electrons' heat and a film's interfaces are left out.", "known_error": "It usually reads low, and it failed its check on changes. For about 35 chalcogenide glasses and films at room temperature, it gave a median of about 0.75 of the measured value, and 0.6 to 1.15 for eight in ten. Most bulk selenides read about 0.7, as did Ge₂Sb₂Te₅, the best-measured film, while one laboratory's films and two Te-rich glasses mostly read high. It followed the changes among bulk Ge–Ga–Se glasses, but among like tellurides it did worse than assuming none. Other temperatures are unchecked, and many such glasses soften or crystallise below 600 K.", "at_300_k_w_per_m_k": 0.157, "along_x_y_and_z_at_300_k_w_per_m_k": [0.171, 0.185, 0.114], "by_temperature_w_per_m_k": {"100 K": 0.143, "150 K": 0.151, "200 K": 0.154, "250 K": 0.156, "300 K": 0.157, "400 K": 0.158, "500 K": 0.158, "600 K": 0.158}}, "dielectric_response": {"method": "Perturbation theory in r²SCAN+rVV10 by our DFT code, on one shifted k-point, with the ions' part from the harmonic modes at Γ. One soft mode can dominate that part in a cell.", "known_error": "These weren't checked against measurements, and defect levels in a quenched cell's gap can inflate them. In 99 chalcogenide cells the electronic constant was a median 6% above that of a method in VASP, and the static one 9%. In this cell, the program warned that the k-points may be too few for this response.", "electronic_dielectric_constant": 11.1, "static_dielectric_constant": 25.3, "mean_born_charges_e": {"Ge": 2.26, "Se": -1.85, "Te": -1.45}}, "run_times": ["r²SCAN+rVV10 relaxation, perturbation theory with a field and Allen–Feldman sums in our DFT code (100 atoms): 1,084 s on 16 vCPUs (AMD EPYC)."]}